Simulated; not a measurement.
{"formula": "Ge(SO4)2", "space_group": "C2/c", "property": "vacancy", "of": {"defect": "Ge vacancy", "charge": 0}, "method": {"name": "r²SCAN+rVV10 supercell, relaxed in a fixed cell", "program": "dft", "known_error": "In 25 pure metals the vacancy's energy was 0.3 eV from the measured one on average and up to 1.1 eV off, and five vacancies other than O's in compounds with a gap were 0.2 to 1.1 eV too low; no alloy or metallic compound was checked, and of magnetic compounds only two oxides, whose O vacancies were 0.3 and 0.9 eV too high."}, "notes": ["It is in a supercell of 88 atoms that repeats every 10.9 Å.", "In the compound the chemical potential of Ge is at most its element's, and wherever it is lower, the vacancy costs less by as much.", "Only the neutral defect was calculated, though in a crystal with a gap a charged one may cost less.", "The remaining notes are on the crystal's structure and ground state.", "The gap in r²SCAN+rVV10 is typically 20 to 30% too narrow, by our tests."], "caution": "Some of these results are doubtful; see the notes after them.", "values": {"formation_energy_with_its_atom_put_in_its_element_eV": 8.55, "element_as": "Ge (space group Fd-3m)", "change_of_net_moment_muB": 0.0}, "structure": {"cell": {"a": 12.419, "b": 6.694, "c": 8.568, "beta": 127.56}, "sites": [["Ge", "4e", 0, 0.0124, 0.25], ["S", "8f", 0.0892, 0.2385, 0.5446], ["O", "8f", 0.0532, 0.2194, 0.1474], ["O", "8f", 0.0869, 0.1871, 0.7147], ["O", "8f", 0.1536, 0.0632, 0.511], ["O", "8f", 0.1535, 0.4249, 0.5804]], "relaxed_in": "r²SCAN+rVV10", "starting_structure": "a calculated one from the Alexandria database"}, "ground_state": {"method": "r²SCAN+rVV10", "program": "dft", "energy_above_hull_meV_per_atom": 67, "magnetic_order": "none"}, "notes_on_the_results": {"notes": ["With no atom moved, it would take 11.64 eV in a run without spin, and perhaps far less with spin.", "Relaxing moves the nearest atoms: 6 O by between 0.52 Å inwards and 0.44 Å outwards. That counts only the distance from the site, and the whole move is up to 1.05 Å. The distances that shorten by 0.4 Å or more, to under 3.6 Å, are 2 O–O from 2.76 to 1.46 Å, 2 O–S from 3.29 to 2.53 Å, 2 O–S from 3.45 to 2.62 Å, 2 O–S from 4.00 to 3.42 Å, 2 O–O from 3.31 to 2.85 Å, 2 O–O from 3.79 to 3.10 Å and 7 more, which may include new bonds. Further out, 2 O move by 0.9 Å.", "The crystal's gap in r²SCAN+rVV10 is 4.80 eV, and the vacancy leaves 4.0 electrons in it, about 0.5 eV above the valence band.", "A learned potential (PET-OMat) gave DFT its first guess. It also pushed the atoms around this vacancy to look for other minima, and the lowest that it reached in that way led DFT to a higher form. From the undistorted crystal, DFT reached the same energy. Nine further starting structures for DFT had a new bond or two between the vacancy's anions, or one anion moved into the empty site. Those gave no clearly lower form. Also relaxed: the same site from a pushed guess, 0.20 eV higher (its largest move is O's 0.89 Å, its shortest new contact is O–O at 1.46 Å and its highest filled level lies about 0.4 eV above the valence band); the same site from a starting structure with bonded anions, 0.38 eV higher (its largest move is O's 0.84 Å, its shortest new contact is O–O at 1.47 Å and its highest filled level lies about 0.4 eV above the valence band); the same site from a starting structure with an anion in the empty site, 0.47 eV higher (its largest move is O's 1.67 Å, its shortest new contact is O–O at 1.26 Å and its highest filled level lies about 1.3 eV above the valence band); the same site from a starting structure with an anion in the empty site, 0.81 eV higher; the same site from a starting structure with an anion in the empty site, 1.37 eV higher; the same site from a starting structure with bonded anions, 1.46 eV higher; the same site from a starting structure with bonded anions, 2.81 eV higher.", "The remaining notes are on the crystal's structure and ground state.", "The crystal lies 67 meV per atom above another structure of this formula, one from our own calculations in space group P-3, whose strongest bonds, judged by their lengths, form layers."]}, "run_times": {"this_property": ["The learned potential PET-OMat, relaxations of a supercell with a vacancy (87 atoms, 1 defect position): 3.4 min on 16 vCPUs (AMD EPYC).", "r²SCAN+rVV10 relaxation in a fixed cell, 13 runs (9 k-points): from 49 s (87 atoms, 13 steps) to 2.1 min (87 atoms, 26 steps) on 16 vCPUs (AMD EPYC), summing to 22 min.", "r²SCAN+rVV10 single point, 26 runs: from 13 s (22 atoms, 64 k-points) to 55 s (87 atoms, 9 k-points, spin-polarised) on 16 vCPUs (AMD EPYC), summing to 16 min.", "r²SCAN+rVV10 single point (22 atoms, 36 k-points): 10 s on 4 vCPUs (AMD EPYC).", "Together these used 11 vCPU-hours.", "Its runs, timed or not, include those on the perfect crystal, but not any shared ones behind its element's energy."]}}